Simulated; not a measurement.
{"formula": "RaBiO2Br", "space_group": "Cmcm", "property": "Bader charges", "method": {"name": "r²SCAN+rVV10, with Bader's analysis of the density", "program": "our DFT code", "known_error": "In our tests on over 100 crystals, our DFT code's and VASP's mean charges of an element differed by 0.01 e in the median, and by about 0.3 e at most, in perchlorates, where our DFT code's match a calculation with all the electrons."}, "notes": ["A Bader charge is not an oxidation state: in a salt it's usually smaller, and in an alloy it also counts how the atoms share the space.", "Our own script averages the atoms' charges, and gives any maximum of the density on a bond between two like atoms of a non-metal or metalloid to those atoms.", "The values leave out spin–orbit coupling.", "The remaining notes are on the crystal's structure and ground state.", "Nearly all the compounds of Ra from which the hull is built are copies of like elements' compounds, so a missing competing phase is likelier than usual.", "Without spin–orbit coupling, a wide gap in r²SCAN+rVV10 of an oxide of Bi is typically within about 10% of the measured edge of absorption.", "With spin–orbit coupling a gap in r²SCAN+rVV10 is usually too narrow, so it needn't be nearer the real one than the gap without."], "structure": {"cell": {"a": 6.08, "b": 13.595, "c": 5.802}, "sites": [["Ra", "4c", 0, 0.116, 0.25], ["Bi", "4c", 0, 0.4286, 0.25], ["O", "8e", 0.2796, 0, 0], ["Br", "4c", 0, 0.7505, 0.25]], "relaxed_in": "r²SCAN+rVV10", "starting_structure": "a calculated one, made by putting other elements into a structure from the Materials Project or the Crystallography Open Database, with its cell estimated from like compounds, by learned potentials and a fit to DFT's volumes"}, "values": {"mean_charges_e": {"Ra": 1.62, "Bi": 1.78, "O": -1.29, "Br": -0.81}, "mean_basin_volumes_Å3": {"Ra": 28.6, "Bi": 23.0, "O": 15.3, "Br": 37.8}}, "ground_state": {"method": "r²SCAN+rVV10", "program": "our DFT code", "energy_above_hull_meV_per_atom": 0, "magnetic_order": "none"}, "run_times": {"this_property": ["Our DFT code, r²SCAN+rVV10 single point with Bader charges (10 atoms, 160 k-points): 33 s on 4 vCPUs (Intel Xeon)."]}}